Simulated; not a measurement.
{"formula": "Zn2AuInS4", "space_group": "I-42m", "property": "elastic stiffness", "method": {"name": "r²SCAN, from the stresses under small strains with the atoms relaxed, at 0 K", "program": "dft", "known_error": "In our tests of r²SCAN on semiconductors and insulators without moments, the bulk modulus was typically 6% from the measured one (167 crystals), and the shear modulus 4%, mostly too high (57)."}, "notes": ["The values leave out spin–orbit coupling."], "caution": "Some of these results are doubtful; see the notes after them.", "values": {"bulk_modulus_GPa": null, "shear_modulus_GPa": null, "young_modulus_GPa": null, "poisson_ratio": null, "elastically_stable": null, "elastic_constants_GPa": null, "density_g_per_cm3": 5.45}, "structure": {"cell": {"a": 5.559, "c": 11.249}, "sites": [["Zn", "4d", 0, 0.5, 0.25], ["Au", "2a", 0, 0, 0], ["In", "2b", 0, 0, 0.5], ["S", "8i", 0.2479, 0.2479, 0.3644]], "relaxed_in": "r²SCAN", "starting_structure": "a calculated one from the Alexandria database"}, "ground_state": {"method": "r²SCAN", "program": "dft", "energy_above_hull_meV_per_atom": 85, "magnetic_order": "none"}, "notes_on_the_results": {"notes": ["A strain of about 1% moves atoms by up to 0.69 Å, too far for the stresses to be taken as linear in it, so there are no reliable elastic constants. The crystal is very soft along that motion, or unstable. Atoms of the site Au move furthest, one of them roughly along b, under the strain ε₂ = +1%, ε₅ = −1.5% (x along a and y in the plane of a and b).", "A linear fit to the stresses all the same gives, in GPa, C₁₁ = 74.2, C₁₂ = 48.1, C₁₃ = 59.3, C₃₃ = 97.3, C₄₄ = −6.8, C₆₆ = 30.0 (atoms relaxed under strains of about 1%, x along a and y in the plane of a and b). By those the crystal would be mechanically unstable, but such a fit can't show that it is. These numbers may be far off, and don't count as results.", "The remaining notes are on the crystal's structure and ground state.", "At its size, the gap in r²SCAN is typically 20 to 40% too narrow, by our tests, and can be under half the real one."]}, "run_times": {"this_property": ["r²SCAN relaxation in a fixed cell for the elastic constants, 4 runs (8 atoms, 288 k-points): from 32 s (5 steps) to 59 s (9 steps) on 16 vCPUs (Intel Xeon), summing to 3.0 min."]}}